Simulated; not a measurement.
{"formula": "Zr4AuInN2", "space_group": "P-6m2", "property": "Bader charges", "method": {"name": "r²SCAN, with Bader's analysis of the density", "program": "our DFT code", "known_error": "In our tests on over 100 crystals, our DFT code's and VASP's mean charges of an element differed by 0.01 e in the median, and by about 0.3 e at most, in perchlorates, where our DFT code's match a calculation with all the electrons."}, "notes": ["Sites are numbered by element in the order of the structure's list, and are given only where an element's atoms differ by 0.05 e or more.", "A Bader charge is not an oxidation state: in a salt it's usually smaller, and in an alloy it also counts how the atoms share the space.", "Our own script averages the atoms' charges, and gives any maximum of the density on a bond between two like atoms of a non-metal or metalloid to those atoms.", "Electrons between the atoms, as in an electride, count as an atom's unless the density has a maximum there.", "The values leave out spin–orbit coupling."], "structure": {"cell": {"a": 3.306, "c": 14.372}, "sites": [["Zr", "2g", 0, 0, 0.3281], ["Zr", "2h", "1/3", "2/3", 0.1557], ["Au", "1a", 0, 0, 0], ["In", "1d", "1/3", "2/3", 0.5], ["N", "2i", "2/3", "1/3", 0.2413]], "relaxed_in": "r²SCAN", "starting_structure": "a calculated one from the Open Quantum Materials Database"}, "values": {"mean_charges_e": {"Zr": 1.61, "Au": -1.5, "In": -0.97, "N": -1.98}, "charges_of_unlike_sites_e": {"Zr1": 1.46, "Zr2": 1.76}, "mean_basin_volumes_Å3": {"Zr": 14.2, "Au": 26.5, "In": 27.6, "N": 12.6}}, "ground_state": {"method": "r²SCAN", "program": "our DFT code", "energy_above_hull_meV_per_atom": 55, "magnetic_order": "none"}, "run_times": {"this_property": ["Our DFT code, r²SCAN single point with Bader charges (8 atoms, 900 k-points): 23 s on 4 vCPUs (AMD EPYC)."]}}